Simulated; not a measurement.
{"formula": "Sn2O(SO4)", "space_group": "P-42_1c", "property": "spin–orbit splittings at the band edges", "method": {"name": "r²SCAN with spin–orbit coupling", "program": "dft", "known_error": "In our tests on 11 semiconductors with no atom heavier than tellurium, r²SCAN's split-off energies were typically 5% under the measured ones (in Carrier and Wei, arXiv:cond-mat/0403409), while its gaps are usually too narrow, and its spin splittings have had only one test against measurement (Sakano et al., arXiv:1205.3005)."}, "notes": ["The bands, and so the gap, were made self-consistent with spin–orbit coupling, with no atom moved.", "The remaining notes are on the crystal's structure and ground state.", "The gap in r²SCAN is typically 20 to 30% too narrow, by our tests."], "caution": "The crystal's structure or ground state is in some doubt; see the notes after the results.", "structure": {"cell": {"a": 10.979, "c": 8.974}, "sites": [["Sn", "8e", 0.005, 0.1618, 0.1337], ["Sn", "8e", 0.0154, 0.2896, 0.757], ["S", "8e", 0.2072, 0.7925, 0.5078], ["O", "8e", 0.0169, 0.1266, 0.8881], ["O", "8e", 0.102, 0.8322, 0.5989], ["O", "8e", 0.1521, 0.321, 0.438], ["O", "8e", 0.1583, 0.7151, 0.0055], ["O", "8e", 0.1653, 0.1871, 0.65]], "relaxed_in": "r²SCAN", "starting_structure": "a calculated one from the Materials Project"}, "values": {"r²SCAN_gap_without_the_coupling_eV": 3.95, "r²SCAN_gap_with_the_coupling_eV": 3.93, "valence_top_at": "Γ", "conduction_bottom_at": "Γ", "valence_spin_splitting_meV": 0, "conduction_spin_splitting_meV": 0, "conduction_spin_splitting_coefficient_α_eV_Å": "under 0.05"}, "ground_state": {"method": "r²SCAN", "program": "dft", "energy_above_hull_meV_per_atom": 164, "magnetic_order": "none"}, "notes_on_the_results": {"notes": ["Without the coupling, neither edge is a threefold level that lies clear of the other bands, so no split-off energy is given.", "Spins at the valence edge: the band's two branches lie within 1 meV of each other. At Γ the level is fourfold, or nearly, so no one linear coefficient describes it.", "Spins at the conduction edge: the band's two branches lie within 1 meV of each other. Near Γ they have no splitting that is linear in k, or one with a coefficient under 0.05 eV Å. The fit gives about 0.030, which is too small to be resolved here.", "The remaining notes are on the crystal's structure and ground state.", "Learned potentials relaxed some other structures of this formula and put them higher, and DFT didn't calculate them, so one may still be lower."]}, "run_times": {"this_property": ["r²SCAN+SOC single point with band energies (64 atoms, 3×3×3 k-mesh, with a search for the band edges over many further k-points): 11 min on 16 vCPUs (AMD EPYC)."]}}